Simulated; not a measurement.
{"formula": "SrCa2ZnSe4", "space_group": "Cmcm", "property": "orbital make-up of the electronic states", "method": {"name": "r²SCAN+rVV10, with Löwdin's projections of the states", "program": "our DFT code", "known_error": "In our tests on 61 crystals, our DFT code and VASP agreed within 0.05 eV on a centre and 1 point on a share nine times in ten, but another choice of orbitals often changes a share by 10 to 60% of itself, and typically moves a centre by 0.1 eV, or by 0.3 for an early metal's d and 0.7 for a metal's p."}, "notes": ["Our DFT code projects the states on free atoms' orbitals, made orthogonal by Löwdin's method, and our own script averages over energy, so counts and shares are approximate.", "A shell's centre is the mean energy of the middle 80% of its filled states, over all its element's atoms, and its marks are the means around their 10% and 90% points. Its count includes its share of the bonds, so a formally empty shell has one too.", "In our tests against measurement (in arXiv:1505.05245 and arXiv:2007.11150), r²SCAN put the d states of Zn and Cd 1.6 to 3.2 eV too high.", "Energies are from the valence-band top, and states are counted down to −17 eV. A shell may have gaps between its marks, so its centre is a mean and needn't be a level. Weight in a distant band can pull a mark far out, and the centre too.", "The shares of the highest filled and the lowest empty state are means over any states that are degenerate with them. Those within 0.3 eV can differ, since a flatter band nearby can outweigh that state.", "The rest of the states lies in shells that aren't named, such as most elements' outer s, or in no orbital, as between the atoms. Most metals' empty p shells aren't projected on, so their neighbours' counts and shares take in part of that weight.", "The empty d shells of Sr and Ca are projected on for the shares, and not for the counts.", "The d shells of Sr and Ca are wide enough to take in part of the neighbours' states, so their weight in the filled states can be too high.", "These states are calculated without spin–orbit coupling, which would split Se 4p.", "The remaining notes are on the crystal's structure and ground state.", "The gap in r²SCAN+rVV10 is typically 20 to 30% too narrow, by our tests."], "structure": {"cell": {"a": 4.128, "b": 13.874, "c": 14.477}, "sites": [["Sr", "4c", 0, 0.1176, 0.25], ["Ca", "8f", 0, 0.3697, 0.0544], ["Zn", "4c", 0, 0.8434, 0.25], ["Se", "4a", 0, 0, 0], ["Se", "4c", 0, 0.445, 0.25], ["Se", "8f", 0, 0.2695, 0.6224]], "relaxed_in": "r²SCAN+rVV10", "starting_structure": "a calculated one from the Alexandria database"}, "values": {"filled_shells": {"Zn 3d": {"electrons_per_atom": 10.0, "centre_eV": -6.77, "lower_mark_eV": -6.9, "upper_mark_eV": -6.6}, "Se 4p": {"electrons_per_atom": 5.4, "centre_eV": -1.81, "lower_mark_eV": -3.7, "upper_mark_eV": -0.6}}, "shares_within_0.3_eV_of_the_valence_band_top_percent": {"Se 4p": 92, "Ca 3d": 4, "Zn 3d": 1, "Sr 4d": 1, "the rest": 2}, "shares_within_0.3_eV_of_the_conduction_band_bottom_percent": {"Sr 4d": 31, "Ca 3d": 23, "Se 4p": 7, "the rest": 39}, "shares_of_the_highest_filled_state_percent": {"Se 4p": 96, "Ca 3d": 2, "Zn 3d": 1, "the rest": 1}, "shares_of_the_lowest_empty_state_percent": {"Sr 4d": 35, "Ca 3d": 25, "Se 4p": 4, "the rest": 35}}, "ground_state": {"method": "r²SCAN+rVV10", "program": "our DFT code", "energy_above_hull_meV_per_atom": 68, "magnetic_order": "none"}, "run_times": {"this_property": ["Our DFT code, r²SCAN+rVV10 single point with density of states, 2 runs (16 atoms, 147 k-points, 784-point k-mesh for the density of states): 63 to 90 s each on 16 vCPUs (AMD EPYC).", "Of these, the runs added for the analysis of the shells (methods run: r²SCAN+rVV10) used 17 vCPU-minutes.", "Of these, the runs added for the analysis of the band edges (methods run: r²SCAN+rVV10) used 24 vCPU-minutes.", "A calculation may also rest on runs that weren't added for it."]}}